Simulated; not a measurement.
{"property": "hyperfine couplings of a paramagnetic defect, as ESR and ENDOR would see them", "host": "bixbyite Y₂O₃", "formula": "Y2O3", "defect": "Hf on a site of Y next to an interstitial O", "symbol": "Hf_Y–O_i", "charge": 0, "spin_S": "1/2", "lies_on": "site 2 of Y's 2 kinds (6 O at a mean 2.28 Å in the crystal)", "method": "Every coupling is calculated by DFT, and not measured, in the plane-wave PAW program VASP 6.6.1 (a patched build), with the tensors as in Szász, Hornos, Marsman and Gali (Phys. Rev. B 88, 075202). Each is under its method's name: the screened hybrid HSE06; DD-PBE0, an unscreened hybrid with a share of 1/ε∞ = 0.267 of exact exchange (with ε∞ from r²SCAN in our DFT code); the meta-GGA r²SCAN; or the GGA PBEsol. With less exact exchange a trapped carrier tends to spread further. The cell has 160 sites, on r²SCAN's lattice from our DFT code, with the Γ point alone, a cutoff of 400 eV and the PAW files Hf_sv, O and Y_sv. The starting structure and the spin came from an earlier search over sites, shapes and spins, in r²SCAN and HSE06 in our DFT code. HSE06 relaxed it at that spin, aiming at forces under 0.05 eV/Å. Each method was then made self-consistent at that one structure and spin, from HSE06's orbitals. The contact term includes VASP's perturbative term for the core's polarisation at O, which VASP finds with a GGA's potential in every method. It leaves out the frozen core's polarisation at Hf and Y. No quadrupole coupling is given for Hf, as the field gradient there depends too much on the PAW file or on spin–orbit coupling. The calculation is scalar-relativistic, with no spin–orbit coupling, and so has no g shift and no orbital term. It has no vibrations either. Nuclear spins, moments and abundances are from EasySpin's table, after Stone (IAEA INDC(NDS)-0658 and 0650).", "lab_check": "For nuclei other than transition-metal guests' own, the method passed its check against 73 measured couplings of 45 centres: HSE06's median error in a coupling's size was 7%, with 65 within 30%. DD-PBE0's was 7%, r²SCAN's 10% and PBEsol's 19%. HSE06's median error in 16 measured quadrupole couplings' sizes was 8%, and 58 of 71 centres had the point group of their source's model. Signs weren't checked, and many of the measured values were read from abstracts or from others' tables. Another 8 measured centres have no finished calculation.", "known_error": "In tests in HSE06 on a few centres, the largest coupling of the atom with the most spin changed by up to 7% in a cell twice as large (5 centres, in SiC, AlN, Si₃N₄ and HfO₂), by up to 3% with a higher cutoff and finer grids (9 centres), and by under 1% when relaxed further (10). In the first two of those tests, weaker couplings changed by up to 11% and 6%. All of those were at the Γ point. For five more centres in smaller cells of InGaZnO₄, In₂O₃ and ZnO, three of them at a mean-value point, the higher cutoff and finer grids changed none by over 4%. In narrower gaps the spin reaches further, and the errors are larger: for Se⁺ in Si, in PBEsol, 512 sites on a mesh changed the nearest Si's coupling by about 20%, and a weaker one by over a factor of two. Each PAW file was tested on a few small radicals or free ions, against all-electron X2C in PySCF in the same functional, with the coupling's operator by our own code. Each isotope below has VASP's error in a for the worst test with s-like spin, and for the worst with pure p or d spin, whose a comes from polarisation alone, where there was such a test. Those errors are percentages of the all-electron HSE06 value, and a positive one lies on the side away from zero. With p or d spin, much of r²SCAN's and PBEsol's difference from HSE06 in a is this error in the core's treatment, so b and the atoms' spins compare the functionals more fairly. The field gradients weren't tested in that way. Quadrupole couplings of B, Zn, Ga, Ge and In may be somewhat off. Searching 61 defects again, with three times the random moves, found a lower state at 7 of their 183 stable charges (4%).", "definitions": "Couplings are for H = S·A·I, with the state's whole spin S, and include the sign of the isotope's magnetic moment. The isotropic part a is the contact term. The axial part b is half of the dipolar principal value of largest size, so an axial tensor has a + 2b along its axis and a − b across it. At g = 2, 28.0 MHz splits a line by 1 mT. Vzz is the electric field gradient's principal value of largest size, and η is |Vxx − Vyy|/|Vzz|. In the methods other than HSE06, b and Vzz are from the principal values whose axes lie nearest to HSE06's. An atom's spin is the net spin, in electrons, of all the space that is nearer to it than to any other atom, so a vacancy's is shared among its neighbours. The parts by angular momentum are those within its PAW sphere, which misses much of a diffuse orbital and can take in some of a neighbour's. Places are in Å from the defect's middle. They and the axes are in the Cartesian frame of the primitive cell below. A small v is a vacancy.", "notes": ["In the search this charge was never the lowest, at any Fermi level in the gap, so it would be seen only out of equilibrium, as after light or irradiation."], "structure_in_HSE06": {"in_words": "One O lies between the sites, with 1 Hf at 2.11 Å, 5 O at 2.16 to 2.75 Å and 3 Y at 2.29 to 2.52 Å. One Hf lies on a 6-fold site of Y, with 7 O at 2.11 to 2.23 Å. Those two atoms are 2.11 Å apart.", "atoms_as_element_x_y_z_spin": ["O -0.38 -0.74 0.65 0.60", "Hf 0.38 0.74 -0.65 -0.01", "O -0.51 -0.75 -1.90 0.00", "O -1.09 1.67 0.59 0.02", "O 1.71 -0.81 0.11 0.35", "O -0.71 1.95 -2.09 0.00", "O 1.66 1.91 0.69 0.00", "O 2.00 1.44 -2.02 0.00", "Y 0.78 -2.25 1.92 -0.01", "Y -1.95 -2.15 -0.60 0.00", "Y -2.03 0.31 2.25 0.01", "O -0.75 -1.31 3.26 0.00", "O -0.73 -3.46 0.82 0.00", "O -3.20 -0.76 0.68 0.02"]}, "spin_on_all_atoms_by_element": {"HSE06": {"Hf": -0.01, "O": 1.01, "Y": 0.0}, "DD-PBE0": {"Hf": -0.01, "O": 1.01, "Y": 0.0}, "r²SCAN": {"Hf": -0.01, "O": 1.01, "Y": 0.0}, "PBEsol": {"Hf": -0.01, "O": 1.0, "Y": 0.01}}, "isotopes": {"¹⁷O": {"I": "5/2", "γ/2π_MHz/T": -5.774, "Q_barn": -0.0256, "natural_abundance_percent": 0.038, "tests_on_radicals": {"with s-like spin": {"all_electron_a_in_HSE06_MHz": -275, "VASP's_error_percent": {"HSE06": 3, "r²SCAN": 15, "PBEsol": 6}}, "with pure p spin": {"all_electron_a_in_HSE06_MHz": -58.8, "VASP's_error_percent": {"HSE06": 5, "r²SCAN": 69, "PBEsol": 19}}, "VASP's_error_in_b_in_HSE06_percent": 2}}, "¹⁷⁷Hf": {"I": "7/2", "γ/2π_MHz/T": 1.728, "Q_barn": 3.37, "natural_abundance_percent": 18.6, "tests_on_radicals": {"with pure d spin": "none", "with s-like spin": {"all_electron_a_in_HSE06_MHz": 511, "VASP's_error_percent": {"HSE06": 10, "r²SCAN": 10, "PBEsol": 12}}, "VASP's_error_in_b_in_HSE06_percent": -7}}, "⁸⁹Y": {"I": "1/2", "γ/2π_MHz/T": -2.095, "natural_abundance_percent": 100.0, "tests_on_radicals": {"with pure d spin": "none", "with s-like spin": {"all_electron_a_in_HSE06_MHz": -782, "VASP's_error_percent": {"HSE06": 3, "r²SCAN": 4, "PBEsol": 3}}, "VASP's_error_in_b_in_HSE06_percent": 8}}}, "about_the_shells": "No symmetry was imposed on the runs. The approximate point group has those of the crystal's operations that keep the nearby atoms within 0.07 Å (0.2 Å in a flexible network, if its bonds match), and the main spins and their couplings within 15%, in HSE06 or on a mesh if one was run. Spins and tensors are averaged over it, since the supercell and its k-point often have less symmetry than the defect. Where they split like nuclei by more than that, the group found is too low. A shell is the nuclei of one element that lie about as far from the defect's middle and whose principal values match within about 5% of the largest, by symmetry or by chance. Its values are their mean, and its place, neighbours and axis are those of one of them. Only the defect's own atoms, those with the most spin and the most strongly coupled are given, and none that lies nearly as close to the defect's image in the next cell. The values are for one frozen structure, whose spin can be gathered on fewer atoms than ESR finds. A real centre that hops or tunnels between like distortions shows their average, and one on another of the host's sites may differ.", "approximate_point_group": "C1", "shells": [{"nucleus": "¹⁷O", "count": 1, "role": "the defect's own and the one with the most spin in HSE06", "place_Å": "-0.38 -0.74 0.65", "neighbours": "1 Hf at 2.11 Å, 1 O at 2.16 Å and 3 Y at 2.29 to 2.52 Å", "spin_on_each_atom": {"HSE06": 0.602, "DD-PBE0": 0.61, "r²SCAN": 0.567, "PBEsol": 0.51}, "spin_in_its_sphere_in_HSE06": {"s": 0.011, "p": 0.506}, "isotropic_a_MHz": {"HSE06": -54.2, "DD-PBE0": -54.7, "r²SCAN": -85.2, "PBEsol": -35.3}, "core's_part_of_a_in_HSE06_MHz": 81.5, "axial_b_MHz": {"HSE06": -94.9, "DD-PBE0": -96.2, "r²SCAN": -90.0, "PBEsol": -78.6}, "principal_values_in_HSE06_MHz": [-244, 41.2, 40.2], "axis_of_b_in_HSE06": "0.94 -0.25 -0.25", "quadrupole_coupling_eQVzz/h_MHz": {"HSE06": -10.7, "DD-PBE0": -10.9, "r²SCAN": -9.86, "PBEsol": -8.53}, "η_in_HSE06": 0.09}, {"nucleus": "¹⁷⁷Hf", "count": 1, "role": "the defect's own", "place_Å": "0.38 0.74 -0.65", "from_the_nearest_atom_with_the_most_spin_Å": 2.11, "neighbours": "7 O at 2.11 to 2.23 Å", "spin_on_each_atom": {"HSE06": -0.015, "DD-PBE0": -0.015, "r²SCAN": -0.014, "PBEsol": -0.011}, "spin_in_its_sphere_in_HSE06": {"s": -0.001, "p": -0.001, "d": -0.014}, "isotropic_a_MHz": {"HSE06": -25.8, "DD-PBE0": -26.3, "r²SCAN": -23.8, "PBEsol": -20.2}, "axial_b_MHz": {"HSE06": -0.81, "DD-PBE0": -0.83, "r²SCAN": -0.8, "PBEsol": -0.74}, "principal_values_in_HSE06_MHz": [-27.5, -25.3, -24.7], "axis_of_b_in_HSE06": "-0.39 0.73 -0.56"}, {"nucleus": "¹⁷O", "count": 1, "place_Å": "1.71 -0.81 0.11", "from_the_nearest_atom_with_the_most_spin_Å": 2.16, "neighbours": "1 O at 2.16 Å, 1 Hf at 2.18 Å and 3 Y at 2.27 to 2.49 Å", "spin_on_each_atom": {"HSE06": 0.348, "DD-PBE0": 0.344, "r²SCAN": 0.348, "PBEsol": 0.347}, "spin_in_its_sphere_in_HSE06": {"s": 0.011, "p": 0.298}, "isotropic_a_MHz": {"HSE06": -71.4, "DD-PBE0": -72.6, "r²SCAN": -83.0, "PBEsol": -50.0}, "core's_part_of_a_in_HSE06_MHz": 48.3, "axial_b_MHz": {"HSE06": -56.2, "DD-PBE0": -55.9, "r²SCAN": -55.7, "PBEsol": -53.1}, "principal_values_in_HSE06_MHz": [-184, -15.6, -14.8], "axis_of_b_in_HSE06": "0.96 0.11 -0.27", "quadrupole_coupling_eQVzz/h_MHz": {"HSE06": -5.04, "DD-PBE0": -4.99, "r²SCAN": -4.89, "PBEsol": -4.76}, "η_in_HSE06": 0.49}, {"nucleus": "¹⁷O", "count": 1, "place_Å": "-3.20 -0.76 0.68", "from_the_nearest_atom_with_the_most_spin_Å": 2.82, "neighbours": "4 Y at 2.23 to 2.32 Å", "spin_on_each_atom": {"HSE06": 0.024, "DD-PBE0": 0.024, "r²SCAN": 0.031, "PBEsol": 0.039}, "spin_in_its_sphere_in_HSE06": {"s": 0.001, "p": 0.022}, "isotropic_a_MHz": {"HSE06": -5.34, "DD-PBE0": -5.36, "r²SCAN": -7.05, "PBEsol": -4.13}, "core's_part_of_a_in_HSE06_MHz": 3.59, "axial_b_MHz": {"HSE06": -4.45, "DD-PBE0": -4.34, "r²SCAN": -5.5, "PBEsol": -6.22}, "principal_values_in_HSE06_MHz": [-14.2, -0.91, -0.86], "axis_of_b_in_HSE06": "1.00 0.02 -0.07", "quadrupole_coupling_eQVzz/h_MHz": {"HSE06": -0.73, "DD-PBE0": -0.74, "r²SCAN": -0.78, "PBEsol": -0.68}, "η_in_HSE06": 0.59}, {"nucleus": "¹⁷O", "count": 1, "place_Å": "-1.09 1.67 0.59", "from_the_nearest_atom_with_the_most_spin_Å": 2.51, "neighbours": "1 Hf at 2.14 Å and 3 Y at 2.22 to 2.34 Å", "spin_on_each_atom": {"HSE06": 0.016, "DD-PBE0": 0.015, "r²SCAN": 0.023, "PBEsol": 0.03}, "spin_in_its_sphere_in_HSE06": {"s": 0.001, "p": 0.015}, "isotropic_a_MHz": {"HSE06": -3.6, "DD-PBE0": -3.61, "r²SCAN": -4.72, "PBEsol": -3.22}, "core's_part_of_a_in_HSE06_MHz": 2.49, "axial_b_MHz": {"HSE06": -3.36, "DD-PBE0": -3.27, "r²SCAN": -4.35, "PBEsol": -5.19}, "principal_values_in_HSE06_MHz": [-10.3, -0.36, -0.12], "axis_of_b_in_HSE06": "-0.12 0.98 0.16", "quadrupole_coupling_eQVzz/h_MHz": {"HSE06": -1.84, "DD-PBE0": -1.85, "r²SCAN": -1.83, "PBEsol": -1.64}, "η_in_HSE06": 0.86}, {"nucleus": "⁸⁹Y", "count": 1, "place_Å": "0.78 -2.25 1.92", "from_the_nearest_atom_with_the_most_spin_Å": 2.29, "neighbours": "7 O at 2.24 to 2.49 Å", "spin_on_each_atom": {"HSE06": -0.006, "DD-PBE0": -0.007, "r²SCAN": -0.005, "PBEsol": -0.003}, "spin_in_its_sphere_in_HSE06": {"s": -0.002, "p": -0.003, "d": -0.006, "f": 0.001}, "isotropic_a_MHz": {"HSE06": 7.82, "DD-PBE0": 7.99, "r²SCAN": 5.71, "PBEsol": 4.11}, "axial_b_MHz": {"HSE06": -0.67, "DD-PBE0": -0.67, "r²SCAN": -0.7, "PBEsol": -0.74}, "principal_values_in_HSE06_MHz": [8.78, 8.19, 6.49], "axis_of_b_in_HSE06": "0.89 -0.45 0.11"}, {"nucleus": "⁸⁹Y", "count": 1, "place_Å": "3.18 -2.31 -0.76", "from_the_nearest_atom_with_the_most_spin_Å": 4.15, "neighbours": "6 O at 2.25 to 2.30 Å", "spin_on_each_atom": {"HSE06": 0.004, "DD-PBE0": 0.004, "r²SCAN": 0.004, "PBEsol": 0.006}, "spin_in_its_sphere_in_HSE06": {"p": 0.006, "d": 0.003, "f": 0.002}, "isotropic_a_MHz": {"HSE06": -4.04, "DD-PBE0": -4.09, "r²SCAN": -4.02, "PBEsol": -3.28}, "axial_b_MHz": {"HSE06": -1.52, "DD-PBE0": -1.49, "r²SCAN": -1.64, "PBEsol": -1.75}, "principal_values_in_HSE06_MHz": [-7.07, -2.55, -2.49], "axis_of_b_in_HSE06": "-0.54 0.77 0.34"}, {"nucleus": "⁸⁹Y", "count": 1, "place_Å": "-2.03 0.31 2.25", "from_the_nearest_atom_with_the_most_spin_Å": 2.52, "neighbours": "7 O at 2.23 to 2.52 Å", "spin_on_each_atom": {"HSE06": 0.005, "DD-PBE0": 0.006, "r²SCAN": 0.005, "PBEsol": 0.006}, "spin_in_its_sphere_in_HSE06": {"p": 0.005, "d": 0.004, "f": 0.002}, "isotropic_a_MHz": {"HSE06": -0.52, "DD-PBE0": -0.64, "r²SCAN": 0.32, "PBEsol": 0.97}, "axial_b_MHz": {"HSE06": -1.42, "DD-PBE0": -1.44, "r²SCAN": -1.42, "PBEsol": -1.26}, "principal_values_in_HSE06_MHz": [-3.35, 0.92, 0.88], "axis_of_b_in_HSE06": "0.72 -0.47 -0.51"}], "agreement_between_methods": {"about": "Each is against HSE06. The overlap is 1 − Σ|s − s′|/Σ(|s| + |s′|) over all atoms, and is 1 where their spins are the same. The counts and the mean are over the shells above that have a principal value of 5 MHz or more in HSE06, and the mean is of the changes' sizes, in the principal value whose axis lies nearest to that of HSE06's largest. DD-PBE0 has nearly HSE06's share of exact exchange in this host, so their agreement is little test.", "DD-PBE0": {"overlap_of_the_atoms'_spins": 0.99, "shells_with_the_same_sign_of_a": "7 of 7", "same_strongest_shell": true, "mean_change_in_the_largest_principal_value_percent": 1}, "r²SCAN": {"overlap_of_the_atoms'_spins": 0.97, "shells_with_the_same_sign_of_a": "7 of 7", "same_strongest_shell": true, "mean_change_in_the_largest_principal_value_percent": 15}, "PBEsol": {"overlap_of_the_atoms'_spins": 0.91, "shells_with_the_same_sign_of_a": "7 of 7", "same_strongest_shell": true, "mean_change_in_the_largest_principal_value_percent": 22}}, "host_crystal": {"space_group": "Ia-3", "primitive_cell_Å": ["5.3045 5.3045 5.3045", "5.3045 -5.3045 -5.3045", "-5.3045 5.3045 -5.3045"], "supercell_matrix": [[-1, 1, 0], [0, -1, 1], [1, 2, 1]], "nearest_image_Å": 15}, "run_times": ["a rough start in PBEsol or PBEsol+U, an HSE06 relaxation, and the couplings in HSE06 and then in the three other methods, in VASP (161 atoms): 8,207 s on 32 vCPUs (AMD EPYC)."]}